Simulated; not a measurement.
{"formula": "Nb4RhC2", "space_group": "Cmcm", "property": "electric field gradients and quadrupole couplings", "method": {"name": "r²SCAN", "program": "dft", "known_error": "In our tests on 74 crystals, 83 quadrupole couplings of various elements lay typically 10% from the measured ones, and within 25% four times in five, though small ones can be far off."}, "notes": ["The gradients are for atoms at rest. Vzz is the tensor's principal value of largest size. A coupling is the size of eQVzz/h, for the isotope's tabulated quadrupole moment Q (Stone, IAEA, INDC(NDS)-0833, 2021). A site's number counts its element's sites in the structure's order."], "caution": "Some of these results are doubtful; see the notes after them.", "structure": {"cell": {"a": 3.202, "b": 10.725, "c": 11.379}, "sites": [["Nb", "4a", 0, 0, 0], ["Nb", "4c", 0, 0.4192, 0.25], ["Nb", "8f", 0, 0.2641, 0.6058], ["Rh", "4c", 0, 0.1069, 0.25], ["C", "8f", 0, 0.3657, 0.0617]], "relaxed_in": "r²SCAN", "starting_structure": "a calculated one from the Alexandria database"}, "values": {"sites": {"Nb1": {"Vzz_1e21_V_per_m2": 9.25, "asymmetry": 0.21, "Vzz_axis": "at 83° to its shortest bond (to C)", "isotope": "93Nb", "quadrupole_coupling_size_MHz": 71.5, "highest_NQR_line_MHz": 11.9}, "Nb2": {"Vzz_1e21_V_per_m2": -7.36, "asymmetry": 0.36, "Vzz_axis": "along c", "isotope": "93Nb", "quadrupole_coupling_size_MHz": 56.9, "highest_NQR_line_MHz": 9.39}, "Nb3": {"Vzz_1e21_V_per_m2": 2.54, "asymmetry": 0.61, "Vzz_axis": "along b", "isotope": "93Nb", "quadrupole_coupling_size_MHz": 19.6, "highest_NQR_line_MHz": 3.17}, "Rh": {"Vzz_1e21_V_per_m2": -10.1, "asymmetry": 0.91}, "C": {"Vzz_1e21_V_per_m2": -0.23, "asymmetry": 0.44}}}, "ground_state": {"method": "r²SCAN", "program": "dft", "energy_above_hull_meV_per_atom": 43, "magnetic_order": "none"}, "notes_on_the_results": {"notes": ["By Löwdin's projections, Nb1's d orbitals hold 4.01 electrons, and dxy + dx²−y² − (dxz + dyz)/2 − dz² is −0.11, with z along the axis of Vzz; Nb2's d orbitals hold 4.12 electrons, and dxy + dx²−y² − (dxz + dyz)/2 − dz² is +0.11, with z along the axis of Vzz; Nb3's d orbitals hold 4.09 electrons, and dxy + dx²−y² − (dxz + dyz)/2 − dz² is +0.06, with z along the axis of Vzz. These counts move charge from anions to cations, so they compare only between sites with like neighbours, and to about 0.03 electron. A positive imbalance makes Vzz more positive, but uneven p orbitals, which aren't counted, often outweigh it.", "At Rh and C, a coarser mesh of k-points may change the gradient by up to a quarter, or by 0.04 × 10²¹ V/m² where it is small.", "Where the asymmetry is near 1, Vzz's sign and axis say little."]}, "run_times": {"this_property": ["r²SCAN single point with electric field gradients, 2 runs (14 atoms): 14 s (450 k-points) and 22 s (960 k-points) on 16 vCPUs (Intel Xeon).", "r²SCAN single point (14 atoms, 450 k-points): 17 s on 16 vCPUs (Intel Xeon).", "Together these used 14 vCPU-minutes."]}}